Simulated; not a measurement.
{"formula": "Sr2Cu4AlSi", "space_group": "P-3m1", "property": "plasma frequency and Fermi velocity", "method": {"name": "r²SCAN", "program": "The DFT code and BoltzTraP2 26.3.1", "known_error": "In our tests on 28 metals, its plasma frequencies missed the measured ones by 13% in the median and were mostly too high, most of all in the magnets Fe and FeSn, at 1.7 and 2.6 times the measured."}, "notes": ["BoltzTraP2 interpolated the bands from 946 irreducible k-points. The sums over the Fermi surface are at 300 K, without spin–orbit coupling. The plasma frequency is Drude's, unscreened. All electrons are taken to have one mean free path λ, which isn't calculated. Correlations that make electrons heavier are left out."], "structure": {"cell": {"a": 4.189, "c": 10.687}, "sites": [["Sr", "2d", "1/3", "2/3", 0.251], ["Cu", "2d", "1/3", "2/3", 0.5318], ["Cu", "2d", "1/3", "2/3", 0.9655], ["Al", "1a", 0, 0, 0], ["Si", "1b", 0, 0, 0.5]], "relaxed_in": "r²SCAN", "starting_structure": "a calculated one from the Open Quantum Materials Database"}, "values": {"plasma_frequency_eV": 4.71, "rms_fermi_velocity_1e5_m_per_s": 7.02, "resistivity_times_mean_free_path_1e-16_ohm_m2": 17.6, "lowest_plasma_frequency_eV": 2.29, "highest_plasma_frequency_eV": 5.53, "resistivity_times_mean_free_path_along_best_axis_1e-16_ohm_m2": 13.3, "resistivity_times_mean_free_path_along_worst_axis_1e-16_ohm_m2": 50.4}, "ground_state": {"method": "r²SCAN", "program": "dft", "energy_above_hull_meV_per_atom": 8, "magnetic_order": "none"}, "notes_on_the_results": {"notes": ["The plasma frequency is 5.53 eV in the ab plane and 2.29 along c, with a root mean square of 4.71. On their own k-mesh, these sums have 0.35 states per eV and atom at the Fermi level.", "The resistivity times λ is 13.3 × 10⁻¹⁶ Ω m² in the ab plane and 50.4 along c, with a harmonic mean of 17.6."]}, "run_times": {"this_property": ["r²SCAN single point with band energies (8 atoms, 400 k-points, bands at 68 k-points): 17 s on 4 vCPUs (AMD EPYC).", "r²SCAN single point with band energies, 6 runs (8 atoms, 400 k-points): from 11 s (bands at 362 k-points) to 17 s (bands at 946 k-points) on 16 vCPUs (AMD EPYC), summing to 80 s.", "BoltzTraP2, band interpolation and Boltzmann transport, 4 runs (8 atoms, 6 bands): from 8 s (68 irreducible k-points) to 14 s (946 irreducible k-points) on 4 vCPUs (AMD EPYC), summing to 42 s.", "Together these used 25 vCPU-minutes."]}}